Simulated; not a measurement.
{"material": "amorphous Si₅₈Al₁₅B₁₄Sr₁₃ oxynitride with 36% N", "nominal_atomic_percent": {"Al": 6.09, "B": 5.69, "N": 21.38, "O": 38.0, "Si": 23.56, "Sr": 5.28}, "how_its_cells_were_made": "The learned potential PET-MAD-S 1.6 cooled 6 melts of about 100 atoms (starting temperature 3900 to 4400 K) at 110 to 120 K/ps, with its pressure corrected to DFT's, to 45% of their starting temperature, and then to 300 K in a few ps. VASP, in r²SCAN+rVV10 without spin, then relaxed each glass's atoms and volume at 0 K. Springs kept the hot anions from pairing. So fast a quench leaves more disorder than a real glass has, and the composition may really crystallise or unmix.", "cell": "Number 2 of 6. One cell's values scatter about the glass's.", "atoms_in_the_cell": {"Al": 6, "B": 6, "N": 22, "O": 39, "Si": 24, "Sr": 6}, "structure": {"method": "A learned potential's quench, last relaxed in r²SCAN+rVV10 by our DFT code.", "cubic_cell_side_angstrom": 11.024, "positions_angstrom": {"Al": [[8.68, 7.78, 2.47], [8.03, 8.94, 7.84], [8.38, 1.99, 4.03], [2.64, 9.2, 6.71], [10.6, 10.67, 10.99], [3.57, 7.96, 3.64]], "B": [[7.27, 4.48, 10.62], [5.19, 8.82, 7.81], [4.06, 9.62, 10.76], [2.04, 3.6, 5.87], [8.83, 2.84, 7.9], [1.89, 9.61, 3.95]], "N": [[7.87, 10.76, 7.5], [2.4, 8.73, 4.93], [3.05, 8.83, 10.09], [2.49, 2.37, 0.47], [3.15, 4.21, 5.22], [10.59, 6.17, 5.86], [9.01, 4.03, 7.04], [8.03, 6.05, 5.21], [7.86, 2.33, 8.86], [0.1, 8.95, 10.48], [3.15, 1.21, 3.03], [5.47, 9.56, 10.83], [3.96, 8.07, 7.5], [3.65, 10.93, 0.52], [1.02, 4.73, 10.74], [5.99, 4.03, 9.99], [4.02, 6.08, 3.2], [5.48, 3.65, 2.33], [1.2, 0.14, 10.21], [6.17, 1.52, 0.2], [10.08, 4.93, 3.31], [5.38, 10.72, 2.42]], "O": [[5.59, 5.88, 0.75], [2.16, 2.72, 6.84], [0.44, 4.69, 8.12], [7.4, 8.95, 2.47], [9.82, 1.07, 4.01], [7.85, 6.15, 2.5], [6.41, 8.2, 7.64], [5.16, 10.09, 8.28], [9.57, 7.85, 3.98], [6.91, 10.22, 4.83], [9.32, 0.16, 9.89], [6.23, 4.39, 6.37], [7.97, 3.79, 4.37], [3.16, 10.9, 6.81], [10.45, 6.5, 9.65], [2.01, 6.63, 8.87], [9.77, 1.79, 7.74], [2.82, 9.44, 2.72], [7.99, 5.51, 10.25], [0.87, 10.48, 3.83], [7.42, 1.83, 2.62], [0.63, 1.83, 2.39], [7.54, 1.64, 5.51], [8.63, 8.41, 9.4], [1.38, 9.37, 8.01], [3.45, 4.18, 9.63], [9.29, 7.6, 0.81], [0.61, 4.03, 5.56], [5.35, 1.73, 8.5], [2.31, 3.83, 2.71], [9.0, 8.28, 6.6], [4.58, 6.5, 9.58], [7.72, 3.64, 0.68], [5.23, 8.47, 3.96], [1.52, 5.99, 3.88], [10.3, 10.77, 1.67], [5.39, 0.7, 6.37], [3.26, 0.96, 9.03], [3.58, 4.89, 0.76]], "Si": [[10.59, 4.75, 6.8], [6.28, 9.62, 3.43], [8.5, 5.28, 3.69], [6.97, 0.26, 6.12], [9.89, 7.89, 10.3], [7.75, 4.5, 5.95], [4.82, 5.13, 1.98], [2.63, 0.94, 10.54], [0.8, 5.66, 9.4], [0.15, 5.37, 4.44], [9.3, 7.24, 5.46], [4.41, 0.43, 7.78], [2.44, 3.96, 10.92], [6.63, 2.7, 1.51], [2.8, 4.99, 3.77], [3.38, 7.49, 9.02], [3.65, 10.87, 2.29], [5.53, 11.01, 0.67], [1.45, 9.5, 9.66], [6.3, 2.35, 9.65], [8.66, 0.79, 8.59], [2.18, 2.27, 2.2], [4.71, 5.09, 10.44], [10.9, 0.49, 2.96]], "Sr": [[1.02, 0.84, 7.6], [6.88, 7.62, 10.91], [5.57, 6.74, 5.75], [5.01, 2.23, 4.34], [4.27, 3.72, 7.52], [9.84, 4.97, 0.79]]}}, "density": {"method": "The volume that VASP's r²SCAN+rVV10 gave after the learned potential's quench.", "known_error": "It was 4% from the measured density (root mean square) in 45 oxide glasses and dense films.", "g_per_cm3": 2.92}, "thermal_conductivity": {"method": "Calculated by the harmonic theory of Allen and Feldman, in r²SCAN+rVV10 without spin, by our plane-wave PAW DFT code. That relaxed the cell's atoms again at its volume, to 0.003 eV/Å, and found its force constants by perturbation theory, at 500 eV and Γ. They were interpolated to 4×4×4 wavevectors, with the long-ranged forces of the Born charges. A mode's diffusivity sums its couplings to the others by the heat flux, and we gave that sum's delta function a Gaussian's standard deviation of 1.5 meV, which is four spacings of the lower half of the modes. The modes have Bose–Einstein statistics, and the structure is frozen at every temperature. Anharmonicity, the long free paths of sound waves, any electrons' heat and a film's interfaces are left out.", "known_error": "It usually reads low, and it failed its check on films. For about 55 bulk oxide glasses at room temperature, it gave a median 0.8 of the measured value, and 0.65 to 1.1 for eight in ten. About a quarter of those were measured as diffusivities, which we multiplied by our own heat capacities. For 19 oxide and nitride films the median was 0.8 too, but that range was 0.5 to 1.6, and it predicted the changes between one laboratory's films no better than assuming none. In–Zn and In–Ga–Zn oxides read 0.45 to 0.75, and no oxide of Hf or Zr could be checked. Other temperatures are nearly unchecked, and the cold values can be much lower still, as Si₃N₄'s was at 100 K.", "at_300_k_w_per_m_k": 0.841, "along_x_y_and_z_at_300_k_w_per_m_k": [0.832, 0.801, 0.892], "by_temperature_w_per_m_k": {"100 K": 0.375, "150 K": 0.55, "200 K": 0.677, "250 K": 0.771, "300 K": 0.841, "400 K": 0.936, "500 K": 0.994, "600 K": 1.03}}, "dielectric_response": {"method": "Perturbation theory in r²SCAN+rVV10 by our DFT code, on a shifted 2×2×2 mesh, with the ions' part from the harmonic modes at Γ. One soft mode can dominate that part in a cell.", "known_error": "These weren't themselves checked against measurements. In 356 oxide cells both constants were a median 2% above those of a method in VASP, whose static constant erred by about 25% against measured oxides. That one was 1.6 to 1.8 times too high for five of nine films with much La or Zr, and only 0.4 to 0.6 of the four highest measured constants, those of Nb₂O₅, SrTa₂O₆, LaLuO₃ and a bismuth borate.", "electronic_dielectric_constant": 2.89, "static_dielectric_constant": 7.18, "mean_born_charges_e": {"Al": 2.73, "B": 1.94, "N": -2.09, "O": -1.84, "Si": 3.12, "Sr": 2.47}}, "run_times": ["r²SCAN+rVV10 relaxation, perturbation theory with a field and Allen–Feldman sums in our DFT code (103 atoms): 447 s on 16 vCPUs (AMD EPYC)."]}